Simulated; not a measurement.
{"formula": "Ca4Hf4O11", "space_group": "Pm", "property": "Seebeck coefficient against doping and temperature", "of": {"carriers": "electrons"}, "method": {"name": "Boltzmann equation at a constant relaxation time, on HSE06's bands with spin–orbit coupling, as our own script fitted them to its levels and r²SCAN's", "program": "The DFT code and BoltzTraP2 26.3.1", "known_error": "In our tests on 16 doped crystals with gaps under 1 eV in r²SCAN, it missed 66 measured coefficients by 20 μV/K in the median, and nine in ten by under 70."}, "notes": ["BoltzTraP2 interpolated the bands from 187 k-points that symmetry leaves distinct, and misses further points near the edges by about 1 meV.", "Each mass is that of one parabolic band with as many electrons and the same conductivity or Seebeck coefficient.", "The values without an axis are for grains of all orientations side by side. In so low a symmetry the axes are the conductivity's principal ones, which are found anew at each doping and temperature.", "While one sign of carrier conducts, the coefficient depends on how the relaxation time changes with energy, and not on its length. The second set of values has scattering in proportion to the density of states, which in doped crystals missed measurements by more, nearly always falling short, and sometimes had the wrong sign.", "The highest power factor is sought among the dopings of 10¹⁷ to 10²¹ per cm³ that give the coefficient the carriers' own sign, and leave the Fermi level within 0.5 eV of the gap.", "Doping only moves the Fermi level in the static crystal's bands, which is crude at 10²¹ per cm³. Phonon drag and polarons are left out, and whether the crystal can be so doped or so heated isn't calculated."], "values": {"net_doping_per_cm3": [1e+18, 1e+19, 1e+20, 1e+21], "seebeck_coefficient_microvolt_per_K": {"300 K": [-500, -305, -130, -38], "600 K": [-596, -399, -210, -78], "900 K": [-660, -463, -270, -116]}, "seebeck_coefficient_with_scattering_by_density_of_states_microvolt_per_K": {"300 K": [-446, -252, -86, 19], "600 K": [-533, -336, -148, 2], "900 K": [-586, -389, -195, -27]}, "seebeck_coefficient_by_axis_microvolt_per_K": {"best conducting": {"300 K": [-499, -303, -128, -38], "600 K": [-593, -396, -207, -72], "900 K": [-654, -456, -264, -104]}, "second": {"300 K": [-508, -312, -136, -35], "600 K": [-604, -406, -217, -74], "900 K": [-662, -465, -271, -107]}, "third": {"300 K": [-500, -304, -128, -46], "600 K": [-600, -403, -217, -119], "900 K": [-690, -493, -304, -175]}}, "conductivity_over_relaxation_time_1e18_per_ohm_m_s": {"300 K": [0.033, 0.33, 3.1, 21], "600 K": [0.029, 0.29, 2.7, 19], "900 K": [0.023, 0.23, 2.2, 16]}, "conductivity_over_relaxation_time_by_axis_1e18_per_ohm_m_s": {"best conducting": {"300 K": [0.07, 0.69, 6.5, 41], "600 K": [0.059, 0.59, 5.6, 36], "900 K": [0.047, 0.47, 4.5, 31]}, "second": {"300 K": [0.019, 0.19, 1.9, 14], "600 K": [0.018, 0.17, 1.7, 12], "900 K": [0.015, 0.15, 1.4, 10]}, "third": {"300 K": [0.011, 0.11, 1.1, 6.8], "600 K": [0.0098, 0.098, 0.93, 7.0], "900 K": [0.0086, 0.086, 0.83, 7.2]}}, "undoped_seebeck_coefficient_microvolt_per_K": {"900 K": 128}, "undoped_seebeck_coefficient_with_scattering_by_density_of_states_microvolt_per_K": {"900 K": 389}, "undoped_seebeck_coefficient_by_axis_microvolt_per_K": {"best conducting": {"900 K": -353}, "second": {"900 K": 585}, "third": {"900 K": 269}}, "undoped_conductivity_over_relaxation_time_1e18_per_ohm_m_s": {"900 K": 0.00043}, "undoped_conductivity_over_relaxation_time_by_axis_1e18_per_ohm_m_s": {"best conducting": {"900 K": 0.00056}, "second": {"900 K": 0.00053}, "third": {"900 K": 0.00019}}, "undoped_carriers_of_each_sign_per_cm3": {"900 K": 7800000000000000.0}, "fermi_level_above_the_conduction_band_bottom_eV": {"300 K": [-0.09, -0.02, 0.06, 0.26], "600 K": [-0.23, -0.11, 0.02, 0.24], "900 K": [-0.41, -0.23, -0.04, 0.2]}, "conductivity_mass_in_electron_masses": {"300 K": [0.84, 0.85, 0.9, 1.4], "600 K": [0.98, 0.98, 1.0, 1.5], "900 K": [1.2, 1.2, 1.3, 1.7]}, "seebeck_mass_in_electron_masses": {"300 K": [1.1, 1.1, 1.1, 1.3], "600 K": [1.1, 1.1, 1.1, 1.4], "900 K": [1.2, 1.2, 1.2, 1.4]}, "highest_power_factor_over_relaxation_time_1e10_W_per_m_K2_s": {"300 K": 5.3, "600 K": 14, "900 K": 23}, "doping_at_that_power_factor_per_cm3": {"300 K": 9e+19, "600 K": 3e+20, "900 K": 5e+20}, "seebeck_coefficient_at_that_power_factor_microvolt_per_K": {"300 K": -137, "600 K": -143, "900 K": -149}, "gap_of_these_bands_eV": 1.52}, "structure": {"cell": {"a": 5.575, "b": 7.962, "c": 5.728, "beta": 89.97}, "sites": [["Ca", "1a", 0, 0, 0], ["Ca", "1a", 0.4799, 0, 0.4953], ["Ca", "1b", 0.4967, 0.5, 0.5778], ["Ca", "1b", 0.9656, 0.5, 0.0968], ["Hf", "2c", 0.4896, 0.2503, 0.0442], ["Hf", "2c", 0.989, 0.2503, 0.547], ["O", "1a", 0.5932, 0, 0.0866], ["O", "1a", 0.8892, 0, 0.5868], ["O", "1b", 0.0859, 0.5, 0.5077], ["O", "2c", 0.1902, 0.1968, 0.2475], ["O", "2c", 0.293, 0.1988, 0.7482], ["O", "2c", 0.69, 0.2998, 0.344], ["O", "2c", 0.789, 0.3025, 0.8454]], "relaxed_in": "r²SCAN", "starting_structure": "a calculated one from the Open Quantum Materials Database"}, "ground_state": {"method": "r²SCAN", "program": "dft", "energy_above_hull_meV_per_atom": 68, "magnetic_order": "none"}, "notes_on_the_results": {"notes": ["The bands are r²SCAN's, corrected by a fit to HSE06's own levels at 40 k-points. Near the edges the fit misses a point that is left out of it by about 2 meV, on average.", "The bands have a gap of 1.52 eV, against a gap of 0.93 eV in r²SCAN with spin–orbit coupling.", "Within 0.3 eV of their bottom, the conduction bands have minima at the zone-boundary point k = (0.5, 0.5, 0.5) (one valley). Here k is in the reciprocal axes of the conventional cell. Valleys with a barrier of under 15 meV between them count as one.", "The undoped values hang on the gap, and the coefficient above all on the assumption that electrons and holes have the same relaxation time. At 900 K they hold only for a perfect crystal, since a real one's defects can outnumber so few carriers. At 300 and 600 K the gap is too wide for the sums to give them.", "The remaining notes are on the crystal's structure and ground state.", "At its size, the gap in r²SCAN is typically 20 to 40% too narrow, by our tests, and can be under half the real one."]}, "run_times": {"this_property": ["r²SCAN+SOC single point with band energies, 5 runs (19 atoms, 72 k-points): from 33 s (bands at 10 k-points) to 88 s (bands at 52 k-points) on 16 vCPUs (AMD EPYC), summing to 5.9 min.", "Gaussian-process model of a hybrid's correction to the bands, 3 runs: 1 s each on 4 vCPUs (AMD EPYC), summing to 3 s.", "HSE06+SOC single point with band energies, 5 runs (19 atoms, 3×3×3 k-mesh, bands at 6 k-points, light settings): 99 s to 2.2 min each on 32 vCPUs (AMD EPYC), summing to 10 min.", "BoltzTraP2, band interpolation and Boltzmann transport (19 atoms, 14 bands, 187 irreducible k-points): 5 s on 4 vCPUs (AMD EPYC).", "BoltzTraP2, band interpolation and search for valleys (19 atoms, 14 bands, 187 irreducible k-points): 3 s on 4 vCPUs (AMD EPYC).", "Together these used 7.0 vCPU-hours."]}}